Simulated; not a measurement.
{"material": "In(101) on MoN(0001) (δ-MoN structure)", "family": "metal films on conducting carbides and nitrides", "design": {"metal": "In(101)", "substrate": "MoN(0001)"}, "interface": "In(101) on MoN(0001) (δ-MoN structure)", "metal_structure": "body-centred tetragonal", "model": "A clean film on a clean face, at 0 K. It is strained to a common cell with at least six of its atoms to a layer, and never to a smaller one or a multiple of that, even where the two lattices match, so it usually meets the face at many different sites. The work of adhesion is the work to part them, or twice the metal's surface energy if that is less. The contact angle follows from it by the Young–Dupré equation.", "method": "r²SCAN+rVV10 with PAW at 450 eV, in the DFT code. The learned potential PET-MAD searched for the face's reconstruction and the film's placing, and DFT relaxed the lowest that it found, with the ceramic's lower half held and the film's outer layers rigid. There is no dipole correction. Each material's crystal and surface energy, and an insulator's band edges, were calculated once beforehand, and aren't among this design's timed runs.", "check_against_measurements": {"summary": "The work of adhesion was compared with published wetting, mostly read at second hand (Samsonov 1980, Xiao 1996, Nicholas 1998, Frage 2002, and others). Nearly all is of liquid drops, whose works were divided by 0.78, the median ratio of the liquids' measured tensions to the calculated surface energies. Only six pairs on these crystals were scored, too few for a verdict. Changes between Ag, Cu, Co and Ni on TiN were 0.89 J/m² off, against 1.68 for predicting none. The one change of substrate was 2.7 J/m² off, against a single doubtful angle for Co on ZrN, so the least change is supported only for a change of metal. On TiN and TiC, Ag, Cu, Co and Sn came out 0.5 to 1.2 J/m² too high. Pairs that reacted in the laboratory or were disputed were left out, though some are allowed here, such as Co on TiC. The angle was not scored, and the height is unchecked. Those six are all on the rock salt structure. Two that were found later, Cu on Mo₂C and Ag on Ti₂SnC, were missed by 0.1 and 0.2 J/m². The second was calculated to wet fully, so its value is just twice silver's surface energy. The other structures are unchecked, as are films of Sb, Bi and compounds.", "properties": {"work of adhesion": {"bar": "missed, with an error in a change of 1.30 J/m² where at most 0.45 was allowed, on 4 independent changes where 8 were needed", "least_change_taken_as_resolved": "1.5 J/m²"}}}, "caution": "Some of these results are doubtful; see the notes after them.", "work_of_adhesion_J_per_m2": 1.03, "work_to_part_J_per_m2": 1.88, "work_to_part_before_sides_relax_J_per_m2": 2.17, "work_to_part_by_PET_MAD_J_per_m2": 1.48, "contact_angle_degrees": 0, "metal_surface_energy_J_per_m2": 0.52, "ceramic_surface_energy_mean_of_both_faces_J_per_m2": 2.77, "first_layer_above_highest_ceramic_atom_angstrom": 1.71, "first_layer_to_nearest_ceramic_atom": {"In–N": {"least_angstrom": 2.31, "mean_angstrom": 2.73}, "In–Mo": {"least_angstrom": 2.95, "mean_angstrom": 3.3}}, "in_the_top_angstrom_of_a_cell_of_the_bare_face": "2 N", "area_angstrom2": 113.5, "film_principal_strains": [-0.0166, -0.0656], "angle_as_laid_between_film_shortest_in_plane_bond_and_face_shortest_repeat_degrees": 13.9, "k_mesh": [3, 3, 1], "crystals": ["MoN is indexed in P63mc, with a = 5.723 Å, c = 5.630 Å, as DFT relaxed it. It started from the Crystallography Open Database's entry 1532798, which PET-MAD relaxed first."], "structure_relaxed_by_PET_MAD": {"cell_angstrom": [[11.447, 0.0, 0.0], [-5.723, 9.913, 0.0], [0.0, 0.0, 32.307]], "elements": ["N", "N", "N", "N", "N", "N", "N", "N", "N", "N", "N", "N", "Mo", "Mo", "Mo", "Mo", "Mo", "Mo", "Mo", "Mo", "Mo", "Mo", "Mo", "Mo", "Mo", "Mo", "Mo", "Mo", "N", "N", "N", "N", "N", "N", "N", "N", "N", "N", "N", "N", "N", "N", "N", "N", "Mo", "Mo", "Mo", "Mo", "Mo", "Mo", "Mo", "Mo", "Mo", "Mo", "Mo", "Mo", "Mo", "Mo", "Mo", "Mo", "N", "N", "N", "N", "N", "N", "N", "N", "N", "N", "N", "N", "N", "N", "N", "N", "Mo", "Mo", "Mo", "Mo", "Mo", "Mo", "Mo", "Mo", "Mo", "Mo", "Mo", "Mo", "Mo", "Mo", "Mo", "Mo", "N", "N", "N", "N", "N", "N", "N", "N", "N", "N", "N", "N", "N", "N", "N", "N", "Mo", "Mo", "Mo", "Mo", "Mo", "Mo", "Mo", "Mo", "Mo", "Mo", "Mo", "Mo", "Mo", "Mo", "Mo", "Mo", "N", "N", "N", "N", "In", "In", "In", "In", "In", "In", "In", "In", "In", "In", "In", "In", "In", "In", "In", "In", "In", "In", "In", "In", "In", "In", "In", "In", "In", "In", "In", "In", "In", "In", "In", "In", "In", "In", "In", "In", "In", "In", "In", "In", "In", "In", "In", "In", "In", "In", "In", "In", "In", "In", "In", "In"], "positions_angstrom": [[8.576, 3.297, 5.509], [5.714, 8.253, 5.509], [2.853, 3.297, 5.509], [-0.009, 8.253, 5.509], [1.432, 0.835, 5.507], [-1.429, 5.792, 5.507], [7.156, 0.835, 5.507], [4.294, 5.792, 5.507], [1.422, 5.79, 5.5], [4.284, 0.833, 5.5], [7.146, 5.79, 5.5], [10.008, 0.833, 5.5], [5.722, 9.913, 6.669], [8.584, 4.956, 6.669], [-0.001, 9.913, 6.669], [2.86, 4.956, 6.669], [4.248, 2.454, 6.607], [1.387, 7.411, 6.607], [9.972, 2.454, 6.607], [7.11, 7.411, 6.607], [1.474, 2.451, 6.612], [-1.388, 7.408, 6.612], [7.197, 2.451, 6.612], [4.335, 7.408, 6.612], [2.859, 0.045, 6.61], [-0.003, 5.002, 6.61], [8.582, 0.045, 6.61], [5.72, 5.002, 6.61], [0.003, 3.298, 7.914], [-2.858, 8.255, 7.914], [5.727, 3.298, 7.914], [2.865, 8.255, 7.914], [1.44, 0.82, 8.093], [-1.422, 5.777, 8.093], [7.164, 0.82, 8.093], [4.302, 5.777, 8.093], [4.271, 0.84, 8.061], [1.409, 5.797, 8.061], [9.994, 0.84, 8.061], [7.133, 5.797, 8.061], [2.863, 3.303, 8.106], [0.001, 8.26, 8.106], [8.586, 3.303, 8.106], [5.724, 8.26, 8.106], [11.377, 0.058, 9.484], [8.515, 5.015, 9.484], [5.654, 0.058, 9.484], [2.792, 5.015, 9.484], [1.321, 2.517, 9.449], [-1.541, 7.473, 9.449], [7.044, 2.517, 9.449], [4.182, 7.473, 9.449], [0.048, 4.83, 9.457], [-2.814, 9.787, 9.457], [5.772, 4.83, 9.457], [2.91, 9.787, 9.457], [-1.311, 2.506, 9.453], [-4.172, 7.462, 9.453], [4.413, 2.506, 9.453], [1.551, 7.462, 9.453], [2.862, 1.652, 10.747], [-0.0, 6.609, 10.747], [8.585, 1.652, 10.747], [5.723, 6.609, 10.747], [-1.432, 4.131, 10.925], [-4.293, 9.088, 10.925], [4.292, 4.131, 10.925], [1.43, 9.088, 10.925], [0.0, 1.651, 10.925], [-2.862, 6.608, 10.925], [5.723, 1.651, 10.925], [2.862, 6.608, 10.925], [1.432, 4.131, 10.925], [-1.43, 9.088, 10.925], [7.155, 4.131, 10.925], [4.293, 9.088, 10.925], [-5.68, 9.835, 12.307], [-2.82, 4.877, 12.33], [0.036, 9.832, 12.325], [2.902, 4.877, 12.317], [4.186, 2.466, 12.297], [1.319, 7.424, 12.296], [9.908, 2.471, 12.287], [7.05, 7.424, 12.295], [1.528, 2.465, 12.301], [-1.34, 7.417, 12.302], [7.248, 2.462, 12.301], [4.389, 7.419, 12.298], [2.818, 0.12, 12.267], [-0.054, 5.077, 12.269], [8.532, 0.122, 12.258], [5.672, 5.078, 12.268], [-0.011, 3.317, 13.67], [-2.866, 8.268, 13.675], [5.713, 3.315, 13.667], [2.856, 8.265, 13.65], [1.432, 0.834, 13.723], [-1.442, 5.786, 13.748], [7.137, 0.832, 13.732], [4.273, 5.79, 13.733], [4.302, 0.82, 13.69], [1.437, 5.779, 13.676], [10.026, 0.828, 13.658], [7.165, 5.78, 13.687], [2.838, 3.301, 16.191], [0.021, 8.258, 16.197], [8.57, 3.307, 16.19], [5.702, 8.279, 16.158], [-0.009, 0.02, 15.024], [-2.878, 4.985, 15.092], [5.716, 0.025, 15.085], [2.836, 4.975, 15.07], [1.428, 2.498, 15.024], [-1.418, 7.465, 15.032], [7.155, 2.509, 15.022], [4.276, 7.463, 15.028], [0.023, 4.968, 15.091], [2.875, 0.003, 15.084], [5.727, 4.967, 15.07], [8.609, 0.002, 15.045], [-1.436, 2.473, 15.039], [-4.298, 7.44, 15.049], [4.291, 2.475, 15.052], [1.444, 7.423, 15.054], [4.267, 0.83, 16.3], [1.411, 5.804, 16.266], [10.006, 0.821, 16.26], [7.108, 5.795, 16.29], [1.592, 10.677, 17.55], [7.016, 10.644, 17.609], [2.91, 13.089, 18.592], [1.252, 15.901, 18.592], [-1.754, 18.818, 17.719], [8.509, 13.288, 18.529], [5.712, 13.19, 17.558], [4.447, 15.737, 17.587], [2.87, 18.18, 17.595], [0.02, 13.299, 17.55], [-1.653, 15.888, 17.575], [6.026, 18.096, 18.507], [10.1, 10.744, 18.634], [0.176, 11.432, 21.327], [3.52, 11.916, 21.334], [1.294, 14.381, 21.335], [-1.268, 16.914, 21.358], [-3.49, 18.995, 21.183], [6.473, 13.025, 21.341], [4.403, 15.211, 20.787], [1.754, 17.564, 21.251], [5.464, 9.852, 20.105], [9.576, 13.851, 21.428], [7.58, 15.902, 19.846], [4.881, 18.132, 21.474], [8.404, 10.629, 21.314], [0.597, 9.632, 24.107], [3.678, 10.395, 24.107], [1.477, 12.683, 24.107], [-0.724, 14.97, 24.107], [-2.925, 17.258, 24.107], [6.76, 11.158, 24.107], [4.559, 13.445, 24.107], [2.358, 15.733, 24.107], [0.156, 18.02, 24.107], [9.842, 11.92, 24.107], [7.641, 14.208, 24.107], [5.44, 16.495, 24.107], [3.238, 18.783, 24.107], [1.875, 11.076, 26.807], [4.957, 11.839, 26.807], [2.755, 14.126, 26.807], [0.554, 16.414, 26.807], [-1.647, 18.702, 26.807], [8.038, 12.601, 26.807], [5.837, 14.889, 26.807], [3.636, 17.177, 26.807], [7.158, 9.551, 26.807], [-0.327, 13.364, 26.807], [-2.528, 15.652, 26.807], [6.718, 17.939, 26.807], [10.24, 10.314, 26.807]]}, "structure_relaxed_by_DFT": {"cell_angstrom": [[11.447, 0.0, 0.0], [-5.723, 9.913, 0.0], [0.0, 0.0, 32.307]], "elements": ["N", "N", "N", "N", "N", "N", "N", "N", "N", "N", "N", "N", "Mo", "Mo", "Mo", "Mo", "Mo", "Mo", "Mo", "Mo", "Mo", "Mo", "Mo", "Mo", "Mo", "Mo", "Mo", "Mo", "N", "N", "N", "N", "N", "N", "N", "N", "N", "N", "N", "N", "N", "N", "N", "N", "Mo", "Mo", "Mo", "Mo", "Mo", "Mo", "Mo", "Mo", "Mo", "Mo", "Mo", "Mo", "Mo", "Mo", "Mo", "Mo", "N", "N", "N", "N", "N", "N", "N", "N", "N", "N", "N", "N", "N", "N", "N", "N", "Mo", "Mo", "Mo", "Mo", "Mo", "Mo", "Mo", "Mo", "Mo", "Mo", "Mo", "Mo", "Mo", "Mo", "Mo", "Mo", "N", "N", "N", "N", "N", "N", "N", "N", "N", "N", "N", "N", "N", "N", "N", "N", "Mo", "Mo", "Mo", "Mo", "Mo", "Mo", "Mo", "Mo", "Mo", "Mo", "Mo", "Mo", "Mo", "Mo", "Mo", "Mo", "N", "N", "N", "N", "In", "In", "In", "In", "In", "In", "In", "In", "In", "In", "In", "In", "In", "In", "In", "In", "In", "In", "In", "In", "In", "In", "In", "In", "In", "In", "In", "In", "In", "In", "In", "In", "In", "In", "In", "In", "In", "In", "In", "In", "In", "In", "In", "In", "In", "In", "In", "In", "In", "In", "In", "In"], "positions_angstrom": [[8.576, 3.297, 5.509], [5.714, 8.253, 5.509], [2.853, 3.297, 5.509], [-0.009, 8.253, 5.509], [1.432, 0.835, 5.507], [-1.429, 5.792, 5.507], [7.156, 0.835, 5.507], [4.294, 5.792, 5.507], [1.422, 5.79, 5.5], [4.284, 0.833, 5.5], [7.146, 5.79, 5.5], [10.008, 0.833, 5.5], [5.722, 9.913, 6.669], [8.584, 4.956, 6.669], [-0.001, 9.913, 6.669], [2.86, 4.956, 6.669], [4.248, 2.454, 6.607], [1.387, 7.411, 6.607], [9.972, 2.454, 6.607], [7.11, 7.411, 6.607], [1.474, 2.451, 6.612], [-1.388, 7.408, 6.612], [7.197, 2.451, 6.612], [4.335, 7.408, 6.612], [2.859, 0.045, 6.61], [-0.003, 5.002, 6.61], [8.582, 0.045, 6.61], [5.72, 5.002, 6.61], [0.003, 3.298, 7.914], [-2.858, 8.255, 7.914], [5.727, 3.298, 7.914], [2.865, 8.255, 7.914], [1.44, 0.82, 8.093], [-1.422, 5.777, 8.093], [7.164, 0.82, 8.093], [4.302, 5.777, 8.093], [4.271, 0.84, 8.061], [1.409, 5.797, 8.061], [9.994, 0.84, 8.061], [7.133, 5.797, 8.061], [2.863, 3.303, 8.106], [0.001, 8.26, 8.106], [8.586, 3.303, 8.106], [5.724, 8.26, 8.106], [11.377, 0.058, 9.484], [8.515, 5.015, 9.484], [5.654, 0.058, 9.484], [2.792, 5.015, 9.484], [1.321, 2.517, 9.449], [-1.541, 7.473, 9.449], [7.044, 2.517, 9.449], [4.182, 7.473, 9.449], [0.048, 4.83, 9.457], [-2.814, 9.787, 9.457], [5.772, 4.83, 9.457], [2.91, 9.787, 9.457], [-1.311, 2.506, 9.453], [-4.172, 7.462, 9.453], [4.413, 2.506, 9.453], [1.551, 7.462, 9.453], [2.862, 1.652, 10.747], [0.0, 6.609, 10.747], [8.585, 1.652, 10.747], [5.723, 6.609, 10.747], [-1.432, 4.131, 10.925], [-4.293, 9.088, 10.925], [4.292, 4.131, 10.925], [1.43, 9.088, 10.925], [0.0, 1.651, 10.925], [-2.862, 6.608, 10.925], [5.723, 1.651, 10.925], [2.862, 6.608, 10.925], [1.432, 4.131, 10.925], [-1.43, 9.088, 10.925], [7.155, 4.131, 10.925], [4.293, 9.088, 10.925], [-5.7, 9.882, 12.262], [-2.832, 4.929, 12.285], [0.024, 9.89, 12.278], [2.888, 4.94, 12.264], [4.226, 2.412, 12.27], [1.363, 7.369, 12.264], [9.943, 2.424, 12.263], [7.083, 7.373, 12.275], [1.489, 2.435, 12.273], [-1.379, 7.381, 12.277], [7.204, 2.425, 12.269], [4.34, 7.38, 12.268], [2.852, 0.13, 12.288], [-0.023, 5.084, 12.295], [8.562, 0.13, 12.281], [5.703, 5.087, 12.288], [-0.003, 3.322, 13.704], [-2.857, 8.275, 13.704], [5.718, 3.323, 13.695], [2.858, 8.269, 13.678], [1.438, 0.848, 13.752], [-1.433, 5.798, 13.784], [7.148, 0.845, 13.766], [4.276, 5.803, 13.767], [4.308, 0.833, 13.713], [1.442, 5.795, 13.708], [10.026, 0.848, 13.688], [7.171, 5.792, 13.709], [2.884, 3.32, 16.17], [0.078, 8.312, 16.158], [8.624, 3.345, 16.154], [5.755, 8.316, 16.117], [-0.0, 0.036, 15.005], [-2.874, 5.002, 15.087], [5.721, 0.049, 15.078], [2.848, 4.982, 15.065], [1.456, 2.517, 15.037], [-1.379, 7.494, 15.036], [7.194, 2.538, 15.017], [4.306, 7.489, 15.028], [0.057, 4.984, 15.099], [2.901, 0.02, 15.085], [5.745, 4.985, 15.073], [8.64, 0.017, 15.059], [-1.424, 2.474, 15.052], [-4.29, 7.44, 15.046], [4.294, 2.478, 15.052], [1.457, 7.427, 15.051], [4.31, 0.862, 16.273], [1.508, 5.855, 16.255], [10.07, 0.846, 16.244], [7.15, 5.81, 16.264], [1.641, 10.823, 17.605], [6.966, 10.602, 17.61], [2.966, 13.276, 18.644], [1.28, 15.973, 18.56], [-1.823, 18.813, 17.758], [8.592, 13.245, 18.518], [5.764, 13.196, 17.591], [4.49, 15.768, 17.63], [2.949, 18.195, 17.592], [0.058, 13.337, 17.572], [-1.691, 15.911, 17.612], [6.171, 18.122, 18.461], [10.138, 10.717, 18.608], [0.248, 11.447, 21.327], [3.482, 11.858, 21.318], [1.309, 14.4, 21.353], [-1.283, 16.822, 21.266], [-3.496, 18.893, 21.211], [6.426, 13.034, 21.322], [4.364, 15.298, 21.193], [1.74, 17.596, 21.28], [5.464, 9.828, 20.153], [9.593, 13.796, 21.441], [7.414, 15.757, 19.87], [4.854, 18.271, 21.401], [8.373, 10.682, 21.315], [0.61, 9.646, 24.033], [3.692, 10.408, 24.033], [1.49, 12.696, 24.033], [-0.711, 14.984, 24.033], [-2.912, 17.272, 24.033], [6.774, 11.171, 24.033], [4.572, 13.459, 24.033], [2.371, 15.746, 24.033], [0.17, 18.034, 24.033], [9.855, 11.934, 24.033], [7.654, 14.221, 24.033], [5.453, 16.509, 24.033], [3.252, 18.797, 24.033], [1.888, 11.09, 26.732], [4.97, 11.852, 26.732], [2.768, 14.14, 26.732], [0.567, 16.428, 26.732], [-1.634, 18.715, 26.732], [8.052, 12.615, 26.732], [5.85, 14.902, 26.732], [3.649, 17.19, 26.732], [7.171, 9.564, 26.732], [-0.313, 13.377, 26.732], [-2.515, 15.665, 26.732], [6.731, 17.953, 26.732], [10.253, 10.327, 26.732]]}, "work_of_adhesion_is_capped": "The calculated work to part is larger than the metal's own work of cohesion, so the work of adhesion is the latter. The work to part is the interface's, and a margin of under about 0.1 J/m² doesn't settle which would break first.", "notes_on_the_results": {"known_limit": "The work to part is the strained film's, while the metal's surface energy is the unstrained one. The contact angle, the cap on the work of adhesion and any interface energy therefore mix the two, and may be biased where the strain changes the film's area by over 5%, as it does in this cell. The size of that bias wasn't calculated. Some atoms of the film's first layer have been pulled away from its other layers, to over 1.3 times their distance as laid. Parting the film just behind that layer wasn't calculated.", "warnings": ["The first layer's atoms have moved sideways against one another by 1.0 Å in rms, so that layer has turned or rearranged under the rest of the film, and the results are for that structure. In PET-MAD this placing takes 1.48 J/m² to part, against a median of 1.46 for all 16.", "Relaxed from where they part, the two sides would give 1.95 J/m². The work to part is less, since a side lies lower when it's relaxed as it was first made.", "In every placing that PET-MAD tried, some atom left its layer, so this interface is not abrupt."]}, "run_times": ["search of a film's placings with PET-MAD (180 atoms): 212 s on 16 vCPUs (AMD EPYC).", "r²SCAN+rVV10 relaxation of a slab, 5 runs (52 to 180 atoms): 50 to 1,141 s each on 16 vCPUs (AMD EPYC)."]}